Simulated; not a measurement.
{"series": "Thermal ALD from Mo(PF3)6 and N2H4", "what_changes": "the film or its face", "about": "These values are gathered from the members' own records, and the series may have further members that aren't given here. A pair of members is compared in the methods that have both. The methods disagree on it if two put it in opposite orders, each by more than any stated margin, and it's otherwise too close to tell if one is within that margin. Signs are counted likewise. A percentage is null where the mean size is within the margin. Agreement between methods doesn't show that they're right.", "quantities": [{"quantity": "the width of the film's window of self-limited growth up to 400 °C, in K (25 for each temperature in it)", "methods_and_checks": ["Our own mean-field simulations of thermal ALD on one face of the film, every 25 °C from 50 to 650 °C, with rate constants from plane-wave DFT: rev-vdW-DF2's structures and vibrations, and each functional's single points. Doses are 10 Pa of the precursor for 2 s and 100 Pa of each co-reactant for 10 s. optB88-vdW is close kin to rev-vdW-DF2, and RPBE has no dispersion, which can give a molecule a false barrier to landing. The model has only the film's own surface and buries free carbon only where a quantity says so, so it can miss the decomposition that ends a real window. It assumes that by-products never return, so that an uphill cycle can run, that a dose of Si or B limits itself, and that just one layer of a compound film can react in a cycle, and mixes freely. It also assumes that H and a co-reactant's own species don't crowd the precursor's, though in DFT's layers they do. Many windows rest on that, so a note gives rev-vdW-DF2's value with shared crowding where it differs. Each cycle has its own list of steps, whose choice can change a carbon-bearing precursor's growth hundreds of times, and decide whether there is any. A full layer can jam, since a step's products need their whole size in it, which can give a false lack of growth. Growth can be very sensitive to those sizes: making one residue 7% smaller cut one cycle's a hundredfold, and giving fragments that differ only in H their own sizes, in place of one, moved some onsets by over 200 K, in several functionals alike. Growth counts as the film's where it's near its composition, the precursor doesn't go on depositing with its residues, and no one foreign solid stays favoured, with over one atom a nm² of its foreign elements on the face, through all the doses (in unlimited growth, the precursor's) of the last cycle, or of most of the last ones where they swing. One usually is after some dose, so a real film may be impure. Growth doesn't count as self-limited where a longer dose of the precursor, or of a co-reactant with Al or Zn, was found to raise the deposit steeply, to several layers. All four functionals put every checked deposition from a halide, a carbonyl or RuO4 too far uphill, by about half of its enthalpy's mean size, so a lack of growth, or etching, may be false even where they agree. This model missed our pass mark against published processes (70% of each outcome right, and temperatures within 50 K, better than guessing their median and 75% in order). So did an earlier version, whose cases guided its changes. It ran at its own doses, on flat faces, and is fitted to no case, but wasn't built blind to any. Growth counted, self-limited or not, at any temperature that the paper tried, unless one foreign solid stayed favoured. The figures are rev-vdW-DF2's. Its new cases are too few for a pass. Of 6 processes that grew the metal, it grew it in 3, but all of those are just old cases with one more dose. In 6 that grew an oxide or a nitride, it grew no metal, but nothing else either. For 7 precursors, its temperatures of decomposition were a mean 219 K from the published ones (42% of the absolute temperature; +162 K with its sign), or 120 K (23%; +40 K) if their carbon can become graphite, against 85 K for guessing their median. Many of the published ones are only upper bounds, and one is disputed. On the old cases, which are no test of the changes, it grew the metal in 19 of the 24 that did (RPBE in 4, and rev-vdW-DF2 in 2 if every adsorbate crowds every other), and wrongly in 3 of the 11 that didn't. It was off by 78 K (16%; +58 K) in 18 lowest reported temperatures of growth, against 47 K for guessing, and by 267 K (50%; +255 K) in 8 of decomposition, or 126 K (24%; +37 K) with graphite, against 86 K. Temperatures outside 50 to 650 °C count as those ends, and without graphite 9 of the 15 precursors didn't decompose below 650 °C. Most of the processes that grew the metal burn the ligands of Ru, Rh or Ir, and none confirms the model's growth from a chloride, or of a silicide or an aluminide. The model also missed our pass mark on published processes for Co, Cu, Ni, Pt, W and four nitrides, with no silicide or aluminide among them. They were listed beforehand, but the model was then changed after runs on closely related cycles, and a few weren't calculated. In rev-vdW-DF2 it grew the metal in 13 of 15 that did (7 if every adsorbate crowds every other, and 4 in RPBE), though two of those were only a Cu precursor's own decomposition. The count stayed at 13 until more of nitrogen's steps were added, which made it 14, but that came after these results had been seen, so the gain is no test. It grew the metal in just 2 of 12 more that had been set aside as poorer tests. It grew a conducting nitride in 2 of 10 that did, and only from 450 °C. Of 28 that gave an oxide, another nitride or nothing, it wrongly grew the conductor in 11 (4 with that crowding), and nothing in 14. With O₂ or O₃ as the only co-reactant, all 12 processes of Co, Cu, Ni and W really gave oxides, but it gave the metal in 7. It was off by a mean 122 K (23% of the absolute temperature; +89 K with its sign) in 11 lowest reported temperatures of growth, most of all on the nitrides, against 79 K for guessing their median. In 11 temperatures of decomposition, many only bounds and none on Cu or Ni, it was off by 264 K (51%; +264 K), or 135 K (26%; +84 K) with graphite, against 66 K. Those figures count as 650 °C the 2 that didn't grow below that, and the 7 that didn't decompose (1 with graphite)."], "members": [{"member": "Mo(110)", "note": "Near or below the simulated amounts of NH* and N*, DFT's layers rebuild the face or react, so their saturation is unsure, and a real face may go on reacting.", "rev-vdW-DF2": 0.0, "r²SCAN+rVV10": 0.0, "optB88-vdW": 0.0, "RPBE": 0.0}, {"member": "β-Mo₂N(001)", "note": "On a nitride the model has only some of the states through which a real cycle may run, and the metal has to lose its halogens and organic ligands before it joins the film. That can decide the outcome, so a lack of growth may be false. Near or below the simulated amounts of N*, DFT's layers rebuild the face or react, so their saturation is unsure, and a real face may go on reacting.", "rev-vdW-DF2": 0.0, "r²SCAN+rVV10": 0.0, "optB88-vdW": 0.0, "RPBE": 0.0}], "agreement": {"margin": 25.0, "all methods but RPBE": {"on_each_member's_sign": {"agree": 0, "disagree": 0, "too_close_to_tell": 2}, "on_each_pair's_order": {"agree": 0, "disagree": 0, "too_close_to_tell": 1}}, "all methods": {"on_each_member's_sign": {"agree": 0, "disagree": 0, "too_close_to_tell": 2}, "on_each_pair's_order": {"agree": 0, "disagree": 0, "too_close_to_tell": 1}}, "r²SCAN+rVV10 against rev-vdW-DF2": {"on_each_member's_sign": {"agree": 0, "disagree": 0, "too_close_to_tell": 2}, "on_each_pair's_order": {"agree": 0, "disagree": 0, "too_close_to_tell": 1}, "mean_difference": 0.0, "mean_absolute_difference_as_percent_of_the_mean_size": null, "mean_absolute_difference_in_changes_between_members_as_percent_of_their_mean_size": null}, "optB88-vdW against rev-vdW-DF2": {"on_each_member's_sign": {"agree": 0, "disagree": 0, "too_close_to_tell": 2}, "on_each_pair's_order": {"agree": 0, "disagree": 0, "too_close_to_tell": 1}, "mean_difference": 0.0, "mean_absolute_difference_as_percent_of_the_mean_size": null, "mean_absolute_difference_in_changes_between_members_as_percent_of_their_mean_size": null}, "RPBE against rev-vdW-DF2": {"on_each_member's_sign": {"agree": 0, "disagree": 0, "too_close_to_tell": 2}, "on_each_pair's_order": {"agree": 0, "disagree": 0, "too_close_to_tell": 1}, "mean_difference": 0.0, "mean_absolute_difference_as_percent_of_the_mean_size": null, "mean_absolute_difference_in_changes_between_members_as_percent_of_their_mean_size": null}}}]}